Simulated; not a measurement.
{"formula": "Sc2Pd2Zn", "space_group": "Immm", "property": "plasma frequency and Fermi velocity", "method": {"name": "r²SCAN", "program": "The DFT code and BoltzTraP2 26.3.1", "known_error": "In our tests on 28 metals, its plasma frequencies missed the measured ones by 13% in the median and were mostly too high, most of all in the magnets Fe and FeSn, at 1.7 and 2.6 times the measured."}, "notes": ["BoltzTraP2 interpolated the bands from 1024 irreducible k-points. The sums over the Fermi surface are at 300 K, without spin–orbit coupling. The plasma frequency is Drude's, unscreened. All electrons are taken to have one mean free path λ, which isn't calculated. Correlations that make electrons heavier are left out."], "structure": {"cell": {"a": 4.249, "b": 5.532, "c": 7.647}, "sites": [["Sc", "4i", 0, 0, 0.2988], ["Pd", "4g", 0, 0.2637, 0], ["Zn", "2b", 0, 0.5, 0.5]], "relaxed_in": "r²SCAN", "starting_structure": "a calculated one from the Alexandria database"}, "values": {"plasma_frequency_eV": 4.29, "rms_fermi_velocity_1e5_m_per_s": 4.51, "resistivity_times_mean_free_path_1e-16_ohm_m2": 13.0, "lowest_plasma_frequency_eV": 2.75, "highest_plasma_frequency_eV": 5.79, "resistivity_times_mean_free_path_along_best_axis_1e-16_ohm_m2": 8.1, "resistivity_times_mean_free_path_along_worst_axis_1e-16_ohm_m2": 26.0}, "ground_state": {"method": "r²SCAN", "program": "dft", "energy_above_hull_meV_per_atom": 49, "magnetic_order": "none"}, "notes_on_the_results": {"notes": ["The plasma frequency is 5.79 eV along a, 3.76 along c and 2.75 along b, with a root mean square of 4.29. On their own k-mesh, these sums have 0.62 states per eV and atom at the Fermi level.", "The resistivity times λ is 8.10 × 10⁻¹⁶ Ω m² along a, 14.7 along c and 26.0 along b, with a harmonic mean of 13.0."]}, "run_times": {"this_property": ["r²SCAN single point with band energies, 4 runs (5 atoms, 576 k-points): from 12 s (bands at 152 k-points) to 25 s (bands at 320 k-points) on 4 vCPUs (AMD EPYC), summing to 70 s.", "r²SCAN single point with band energies (5 atoms, 576 k-points, bands at 1,024 k-points): 11 s on 16 vCPUs (AMD EPYC).", "BoltzTraP2, band interpolation and Boltzmann transport, 3 runs (5 atoms, 4 bands): from 5 s (152 irreducible k-points) to 9 s (1,024 irreducible k-points) on 4 vCPUs (AMD EPYC), summing to 19 s.", "Together these used 8.9 vCPU-minutes."]}}